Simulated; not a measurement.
{"formula": "HfZr2Fe2Pd2As4", "space_group": "Pm", "property": "magnetic ground state among collinear orders", "method": {"name": "r²SCAN", "program": "dft", "known_error": "On metals of V to Ni other than oxides and halides in our tests, it told rightly whether a magnet has a net moment or is an antiferromagnet in 82 of 96, made strong magnets' net moments 14% too large on average, and gave moments to 13 of 22 that have no magnetic order. Its competing phases and elements may have used any of our builds. Put on one zero, their energies agreed within 0.13 meV per atom in nine of ten, but about one magnetic run in fifty ended in another state."}, "notes": ["The moments are spins alone, and a site's is that within a sphere whose radius is about 0.4 of its atom's shortest bond.", "A label such as Zr1 counts that element's sites, in the structure's order.", "The values with spin–orbit coupling rest on a further run, with no atom moved and the spins started along c. All the others leave it out.", "Moments that are too large can reverse the polarisation's sign, as they do in iron.", "r²SCAN puts the magnetic metals Cr, Fe and Co too low in energy beside many of their compounds, so one that has been made can seem unstable, most of all where that element is among its competing phases.", "In our tests r²SCAN made most magnetic metals' net moments too large, a few by over half. A weak moment can be several times too large, and even a large one may not be real."], "caution": "Some of these results are doubtful; see the notes after them.", "values": {"magnetic_order": "ferromagnetic", "kind_of_order_is_decided_in_this_method": true, "net_moment_μB_per_formula_unit": 4.15, "magnetisation_T": 0.25, "site_moments_μB": {"Hf": -0.12, "Zr1": -0.17, "Zr2": -0.09, "Fe1": 2.49, "Fe2": 2.48}, "spin_polarisation_at_fermi_level_percent": -46, "with_spin_orbit": {"sizes_of_spin_moments_μB": {"Zr": 0.13, "Fe": 2.48}, "net_spin_moment_μB_per_formula_unit": 4.13}, "without_it_on_the_same_k_points": {"sizes_of_spin_moments_μB": {"Zr": 0.13, "Fe": 2.48}, "net_spin_moment_μB_per_formula_unit": 4.13}, "list_of_orders": [{"order": "parallel spins", "energy_meV_per_magnetic_atom": 0}, {"order": "spins opposed in none of the Fe1–Fe2 pairs at 2.48 Å, all at 5.56 Å and none at 7.39 Å", "energy_meV_per_magnetic_atom": 16.7}, {"order": "spins opposed in none of the Fe1–Fe2 pairs at 2.48 Å, none at 5.56 Å and half at 7.39 Å", "energy_meV_per_magnetic_atom": 17.4}, {"order": "spins opposed in none of the Fe1–Fe2 pairs at 2.48 Å, none at 5.56 Å and all at 7.39 Å", "energy_meV_per_magnetic_atom": 28}, {"order": "spins opposed in all of the Fe1–Fe2 pairs at 2.48 Å, none at 5.56 Å and all at 7.39 Å", "energy_meV_per_magnetic_atom": 398}]}, "structure": {"cell": {"a": 6.608, "b": 3.839, "c": 7.592, "beta": 88.56}, "sites": [["Hf", "1a", 0, 0, 0], ["Zr", "1b", 0.0873, 0.5, 0.6356], ["Zr", "1b", 0.5822, 0.5, 0.4963], ["Fe", "1a", 0.9293, 0, 0.3616], ["Fe", "1b", 0.1478, 0.5, 0.2767], ["Pd", "1a", 0.3841, 0, 0.7576], ["Pd", "1b", 0.6855, 0.5, 0.8805], ["As", "1a", 0.3046, 0, 0.4181], ["As", "1a", 0.7955, 0, 0.6749], ["As", "1b", 0.2919, 0.5, 0.9694], ["As", "1b", 0.7804, 0.5, 0.194]], "relaxed_in": "r²SCAN", "starting_structure": "a calculated one from the Open Quantum Materials Database"}, "ground_state": {"method": "r²SCAN", "program": "dft", "energy_above_hull_meV_per_atom": 53}, "notes_on_the_results": {"notes": ["By their coarse meshes of k-points, the list's energies can be several meV off.", "The polarisation is averaged over about 0.1 eV, and is negative since it favours the minority spin.", "This is the lowest state found from 14 collinear starts. The list's distances and energies, per Fe, are from rougher runs with fewer k-points, on the structure relaxed from parallel spins. With the full k-points, and relaxed only where that promised a gain, the best other state lies 16.1 meV per Fe higher. The list leaves out further states, from +39 up."]}}